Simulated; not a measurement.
{"material": "amorphous SiO₂/largely crystalline HfO₂ with an oxide layer of 75% Ta and 25% Ca", "family": "dipole layers between amorphous silica and largely crystalline hafnia", "design": {"dopant": "Ca", "codopant": "Ta", "share": 75}, "added_cations_1e14_per_cm2": {"Ca": 1.81, "Ta": 5.44}, "method": "Learned potentials made this structure. NEP89 quenched the two films, and PET-MAD relaxed them, and then, with every mass set to 25 u, melted the middle of the stack at 5000 K, held it at 3200 K for 4.5 ps, cooled it to 1400 K in 9 ps and then to 100 K, and relaxed it. r²SCAN at 500 eV (PAW, Γ point, dipole correction) then relaxed it for up to 12 steps, towards 0.12 eV/Å. Atoms tagged 0 stayed where the potentials put them, and those tagged 2 moved as one body. The undoped stacks' and crystalline oxides' values were calculated beforehand in the DFT code, with the same PAW files. A threshold shift is the vacuum step of a blank, which is the same stack with a layer of HfO₂, less this stack's.", "check_against_measurements": "This method missed its check: for six elements, differences between mean shifts were 0.32 V off, where 0.25 was allowed and predicting no change gives 0.44. That supports a large change's direction, and not its size. The other quantities are unchecked. No measured shift was compared for Ca.", "limits": "There is no silicon channel, gate metal or fixed charge, and the layer was put at the interface by hand. The potentials have no explicit long-range electrostatics. PET-MAD's energies favour large dipoles more than r²SCAN's do, so it probably exaggerates differences between layers. The slab's free faces can set its gap. The melt's height is fixed by an assumed volume for each oxide, which the added thickness mostly repeats.", "note": "This is one small glass. Its step scatters from glass to glass by 0.6 to 1.2 V, depending on the layer, so only the mean of many is a prediction. A state's shares are as the DFT code divides it among the atoms, and another division would give other shares.", "zero_of_the_shifts": "The blank only adds HfO₂ to HfO₂, which should shift nothing, yet its vacuum step lies 0.26 ± 0.05 V from that of the stack with no layer, for an unknown cause. So the zero of these shifts is unsure by about that much, and those from the blank were mostly more negative than the measured ones.", "threshold_shift_of_all_cells_V": {"mean": -0.268, "standard_error": 0.07, "cells": 128, "mean_from_the_stack_with_no_layer": -0.003}, "r2SCAN": {"vacuum_step_hafnia_less_silica_eV": -1.346, "slab_gap_eV": 3.849, "highest_filled_state_shares": {"O": 0.94, "Si": 0.04, "Hf": 0.0, "Ca": 0.01, "Ta": 0.0}, "lowest_empty_state_shares": {"O": 0.35, "Si": 0.02, "Hf": 0.01, "Ca": 0.01, "Ta": 0.61}, "threshold_shift_V": -0.272, "largest_force_left_eV_per_angstrom": 0.112, "dopants": {"Ca": {"effective_coordination_number": 5.1, "oxygen_bond_angstrom": 2.325, "share_of_its_oxygens_on_Si": 0.4, "share_of_its_oxygens_on_Hf": 0.2}, "Ta": {"effective_coordination_number": 4.84, "oxygen_bond_angstrom": 1.931, "share_of_its_oxygens_on_Si": 0.23, "share_of_its_oxygens_on_Hf": 0.54}}, "Si_O_Si_bridges": 44, "oxygens_on_one_Si": 8, "O_O_bonds": 0}, "structure_from_the_learned_potentials": {"cell_angstrom": [10.5, 10.5, 29.0], "elements": "O O O O Si O Si O O O O O Si O O Si Si Si O Si Si O O O Si O Si O O Si O O O Si O O O O O Si Si O O Si O O O O O Si Si O O O O O O Si Si O Si O O O Si Si O O Si O O Si O O Hf Hf O O O O O O O O O Hf Hf O Hf O Hf Hf Hf Hf O O Hf O Hf O O O O O O O O Hf Hf O Hf Hf Hf O O O Hf O O O O O O Hf O Hf O O O O O O Hf Hf O O O Hf O O O O Hf Hf Ca Ta O O O O O O Ta O O Ta O O O O O O Ca O Ta O Ta Ta O", "tags": "1011000011011110101110010000111011011111000100010111010000001110010100101121121211222112121112222122121112122222112222212112111112122121111222121111111111111111111111111", "positions_angstrom": [[3.225, 8.219, 10.008], [8.443, 6.073, 7.599], [6.213, 4.465, 11.82], [6.149, 0.746, 11.835], [9.724, 2.888, 8.081], [2.887, 0.908, 7.785], [4.263, 3.494, 6.753], [10.034, 6.24, 5.59], [0.834, 9.407, 9.787], [0.407, 1.7, 11.73], [4.219, 4.968, 6.086], [9.867, 6.549, 10.049], [3.474, 1.803, 9.019], [4.408, 5.903, 10.57], [4.772, 5.478, 16.005], [7.697, 0.242, 5.61], [1.994, 1.359, 11.673], [8.454, 5.959, 5.966], [6.662, 2.481, 9.967], [0.702, 6.256, 11.027], [5.095, 5.648, 12.046], [3.634, 6.554, 7.948], [2.22, 6.694, 5.784], [2.854, 1.896, 12.938], [1.938, 1.7, 6.699], [7.77, 4.581, 5.376], [6.352, 8.117, 5.87], [4.83, 7.526, 5.726], [7.724, 4.944, 9.813], [6.134, 0.947, 10.216], [8.57, 3.077, 11.566], [3.028, 2.708, 5.997], [8.907, 8.793, 8.766], [9.013, 5.573, 9.051], [8.655, 2.882, 6.893], [9.445, 1.895, 9.392], [8.682, 0.416, 11.576], [4.14, 5.047, 13.267], [2.454, 2.0, 10.259], [9.436, 1.784, 11.032], [7.491, 9.409, 8.254], [9.236, 10.458, 5.167], [0.541, 7.594, 7.684], [1.968, 8.882, 10.782], [6.641, 9.567, 5.138], [3.904, 3.24, 8.345], [10.012, 4.357, 8.715], [6.817, 10.133, 9.545], [6.643, 8.289, 7.453], [3.329, 6.615, 9.567], [7.275, 3.755, 10.815], [7.005, 9.348, 13.356], [7.672, 0.173, 7.245], [4.398, 10.001, 14.158], [0.144, 10.117, 7.452], [0.609, 8.67, 5.283], [5.844, 3.1, 6.582], [0.024, 8.908, 8.532], [0.727, 7.261, 6.084], [7.322, 1.73, 5.058], [3.708, 5.697, 14.712], [1.896, 5.949, 9.929], [0.421, 5.254, 12.187], [1.306, 0.767, 5.527], [0.179, 10.134, 5.821], [7.463, 0.244, 12.667], [0.671, 2.4, 7.5], [5.613, 7.103, 12.58], [3.73, 6.478, 6.35], [7.495, 7.1, 5.324], [4.648, 0.916, 9.636], [7.357, 3.101, 5.965], [10.127, 7.235, 18.438], [2.262, 1.844, 20.007], [7.386, 7.092, 23.514], [0.944, 3.544, 19.738], [0.829, 7.173, 14.624], [8.533, 1.842, 23.941], [4.833, 6.958, 18.181], [8.86, 3.593, 22.128], [10.156, 10.495, 18.435], [10.284, 8.878, 20.354], [3.283, 5.338, 23.939], [0.886, 3.589, 21.936], [0.846, 8.841, 23.894], [1.1, 0.108, 19.859], [8.881, 1.715, 18.228], [8.535, 8.84, 23.942], [6.103, 3.702, 19.826], [6.134, 3.594, 21.929], [3.654, 8.748, 17.945], [3.602, 1.853, 18.431], [1.176, 6.951, 19.806], [7.386, 3.592, 23.515], [3.289, 8.845, 23.938], [6.093, 8.843, 23.883], [4.725, 8.844, 22.408], [7.439, 5.29, 19.658], [9.977, 8.842, 22.419], [3.288, 1.842, 23.938], [10.187, 9.021, 16.363], [3.605, 3.592, 22.121], [3.783, 7.303, 14.372], [7.478, 7.442, 18.054], [2.259, 8.755, 19.483], [3.609, 7.093, 22.128], [4.692, 3.667, 18.312], [4.725, 1.844, 22.408], [7.388, 0.091, 23.515], [0.844, 1.844, 23.896], [9.976, 1.843, 22.42], [2.138, 3.591, 23.518], [6.186, 0.05, 19.757], [2.276, 8.798, 16.45], [8.858, 7.095, 22.123], [6.088, 5.343, 23.886], [2.138, 7.092, 23.519], [6.135, 7.091, 21.927], [0.887, 7.095, 21.935], [2.075, 6.728, 17.746], [3.608, 0.095, 22.122], [1.821, 0.404, 14.889], [9.788, 3.61, 18.395], [2.143, 0.092, 23.52], [7.637, 10.459, 18.315], [6.182, 7.084, 19.86], [7.918, 1.157, 13.932], [10.221, 1.788, 20.219], [4.952, 1.805, 20.201], [0.841, 5.346, 23.887], [2.1, 3.357, 17.948], [8.531, 5.345, 23.938], [4.722, 5.342, 22.41], [3.186, 4.984, 17.641], [6.092, 1.845, 23.882], [4.981, 8.799, 20.203], [2.268, 5.222, 19.668], [8.961, 5.432, 18.249], [7.483, 8.792, 20.241], [8.861, 0.092, 22.129], [0.887, 0.091, 21.939], [6.136, 0.091, 21.929], [8.849, 8.896, 18.826], [9.972, 5.345, 22.414], [10.375, 4.967, 14.281], [0.846, 0.114, 16.485], [3.694, 1.722, 16.3], [8.233, 3.991, 14.448], [10.201, 1.535, 16.466], [4.67, 10.498, 18.312], [6.895, 7.014, 14.901], [5.346, 8.443, 16.152], [0.674, 7.334, 16.424], [5.024, 5.422, 20.385], [2.448, 5.08, 15.534], [7.252, 2.589, 14.954], [10.259, 5.369, 20.223], [7.578, 2.263, 16.731], [7.346, 5.135, 17.007], [2.274, 10.182, 11.732], [5.399, 2.349, 14.396], [1.267, 7.735, 11.706], [2.18, 8.807, 13.924], [10.048, 5.781, 16.456], [3.808, 1.262, 14.532], [7.403, 2.17, 19.562], [5.611, 8.281, 14.164], [6.28, 6.636, 16.64], [2.08, 0.408, 17.944]]}, "structure_after_r2SCAN": {"cell_angstrom": [10.5, 10.5, 29.0], "elements": "O O O O Si O Si O O O O O Si O O Si Si Si O Si Si O O O Si O Si O O Si O O O Si O O O O O Si Si O O Si O O O O O Si Si O O O O O O Si Si O Si O O O Si Si O O Si O O Si O O Hf Hf O O O O O O O O O Hf Hf O Hf O Hf Hf Hf Hf O O Hf O Hf O O O O O O O O Hf Hf O Hf Hf Hf O O O Hf O O O O O O Hf O Hf O O O O O O Hf Hf O O O Hf O O O O Hf Hf Ca Ta O O O O O O Ta O O Ta O O O O O O Ca O Ta O Ta Ta O", "tags": "1011000011011110101110010000111011011111000100010111010000001110010100101121121211222112121112222122121112122222112222212112111112122121111222121111111111111111111111111", "positions_angstrom": [[3.265, 8.178, 10.026], [8.443, 6.073, 7.599], [6.196, 4.331, 11.73], [6.179, 0.756, 11.783], [9.724, 2.888, 8.081], [2.887, 0.908, 7.785], [4.263, 3.494, 6.753], [10.034, 6.24, 5.59], [0.868, 9.412, 9.755], [0.375, 1.633, 11.716], [4.219, 4.968, 6.086], [9.849, 6.569, 10.014], [3.446, 1.814, 9.012], [4.427, 5.789, 10.415], [4.826, 5.257, 15.667], [7.697, 0.242, 5.61], [1.96, 1.33, 11.601], [8.454, 5.959, 5.966], [6.684, 2.43, 9.839], [0.695, 6.232, 10.949], [5.081, 5.51, 11.879], [3.634, 6.554, 7.948], [2.22, 6.694, 5.784], [2.846, 1.927, 12.812], [1.938, 1.7, 6.699], [7.77, 4.581, 5.376], [6.352, 8.117, 5.87], [4.83, 7.526, 5.726], [7.728, 4.908, 9.789], [6.11, 0.934, 10.169], [8.553, 2.987, 11.505], [3.028, 2.708, 5.997], [8.907, 8.812, 8.78], [9.006, 5.566, 9.04], [8.655, 2.882, 6.893], [9.457, 1.857, 9.347], [8.692, 0.316, 11.454], [4.052, 4.9, 13.01], [2.362, 2.0, 10.188], [9.429, 1.707, 10.972], [7.491, 9.409, 8.254], [9.236, 10.458, 5.167], [0.541, 7.594, 7.684], [1.986, 8.858, 10.738], [6.641, 9.567, 5.138], [3.904, 3.24, 8.345], [10.012, 4.357, 8.715], [6.748, 10.096, 9.515], [6.643, 8.289, 7.453], [3.329, 6.589, 9.533], [7.284, 3.674, 10.731], [7.013, 9.207, 13.127], [7.672, 0.173, 7.245], [4.421, 9.858, 13.923], [0.144, 10.117, 7.452], [0.609, 8.67, 5.283], [5.844, 3.1, 6.582], [0.024, 8.908, 8.532], [0.727, 7.261, 6.084], [7.322, 1.73, 5.058], [3.695, 5.534, 14.466], [1.882, 5.955, 9.851], [0.446, 5.138, 12.021], [1.306, 0.767, 5.527], [0.179, 10.134, 5.821], [7.483, 0.14, 12.55], [0.671, 2.4, 7.5], [5.61, 6.962, 12.407], [3.73, 6.478, 6.35], [7.495, 7.1, 5.324], [4.594, 0.939, 9.686], [7.357, 3.101, 5.965], [10.138, 7.072, 18.093], [2.239, 1.654, 19.719], [7.362, 6.884, 23.152], [0.941, 3.346, 19.395], [0.908, 6.94, 14.36], [8.509, 1.634, 23.58], [4.834, 6.659, 17.86], [8.836, 3.385, 21.767], [10.142, 10.253, 18.08], [10.267, 8.67, 20.01], [3.259, 5.13, 23.578], [0.862, 3.381, 21.575], [0.822, 8.633, 23.533], [1.094, -0.096, 19.506], [8.882, 1.494, 17.941], [8.511, 8.632, 23.581], [6.118, 3.483, 19.479], [6.11, 3.386, 21.568], [3.719, 8.507, 17.622], [3.582, 1.67, 18.14], [1.175, 6.792, 19.468], [7.362, 3.384, 23.154], [3.265, 8.637, 23.577], [6.069, 8.635, 23.522], [4.701, 8.636, 22.047], [7.437, 5.059, 19.309], [9.953, 8.634, 22.058], [3.264, 1.634, 23.576], [10.192, 8.832, 15.964], [3.581, 3.384, 21.76], [3.787, 7.144, 14.172], [7.475, 7.222, 17.75], [2.239, 8.598, 19.142], [3.585, 6.884, 21.767], [4.702, 3.457, 17.982], [4.701, 1.636, 22.047], [7.364, -0.118, 23.154], [0.82, 1.635, 23.535], [9.952, 1.635, 22.059], [2.114, 3.382, 23.157], [6.179, -0.134, 19.398], [2.249, 8.667, 16.19], [8.834, 6.887, 21.762], [6.064, 5.135, 23.524], [2.114, 6.884, 23.158], [6.111, 6.882, 21.566], [0.863, 6.887, 21.574], [2.124, 6.58, 17.439], [3.584, -0.113, 21.76], [1.832, 0.281, 14.618], [9.779, 3.397, 18.069], [2.119, -0.117, 23.159], [7.62, 10.241, 17.96], [6.181, 6.851, 19.524], [7.949, 0.993, 13.845], [10.19, 1.577, 19.846], [4.927, 1.603, 19.861], [0.817, 5.138, 23.526], [2.103, 3.188, 17.65], [8.507, 5.137, 23.577], [4.698, 5.133, 22.049], [3.216, 4.806, 17.371], [6.068, 1.637, 23.521], [4.951, 8.557, 19.793], [2.25, 5.048, 19.35], [9.002, 5.227, 17.926], [7.459, 8.601, 19.917], [8.837, -0.116, 21.768], [0.863, -0.117, 21.578], [6.112, -0.117, 21.568], [8.819, 8.686, 18.506], [9.948, 5.137, 22.053], [10.44, 4.697, 14.074], [0.799, -0.044, 16.167], [3.702, 1.583, 16.035], [8.284, 3.839, 14.231], [10.12, 1.356, 16.137], [4.637, 10.309, 17.981], [6.951, 6.941, 14.676], [5.293, 8.254, 15.942], [0.692, 7.165, 16.134], [5.018, 5.196, 20.029], [2.468, 4.892, 15.31], [7.261, 2.484, 14.766], [10.239, 5.189, 19.852], [7.516, 2.132, 16.546], [7.368, 4.913, 16.682], [2.292, 10.168, 11.668], [5.427, 2.226, 14.167], [1.256, 7.707, 11.639], [2.201, 8.664, 13.758], [10.096, 5.568, 16.175], [3.84, 1.142, 14.286], [7.378, 1.887, 19.291], [5.609, 8.158, 13.949], [6.303, 6.404, 16.345], [2.009, 0.331, 17.615]]}, "run_times": ["melt and quench of 2 cells with the learned potential PET-MAD, 64 runs (169 atoms): 2,121 to 4,996 s each on 4 vCPUs (AMD EPYC, Intel Xeon).", "r²SCAN relaxation, 128 runs (169 atoms): 104 to 1,045 s each on 16 vCPUs (AMD EPYC, Intel Xeon).", "HSE06 single point, 4 runs (169 atoms): 406 to 755 s each on 16 vCPUs (AMD EPYC)."]}